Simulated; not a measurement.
{"formula": "Fe3(SO4)4·2H2O", "space_group": "P2_1/c", "property": "electric field gradients and quadrupole couplings", "method": {"name": "r²SCAN+U (U = 2.5 eV on Fe)", "program": "dft", "known_error": "In our tests on 74 crystals, none a known magnet or with a U, 83 quadrupole couplings lay typically 10% from the measured ones, but small ones can be far off, and in four salts with nearly degenerate d orbitals Fe's Mössbauer splittings were mostly 1.6 to 3 times too large."}, "notes": ["The gradients are for atoms at rest. Vzz is the tensor's principal value of largest size. A coupling is the size of eQVzz/h, for the isotope's tabulated quadrupole moment Q (Stone, IAEA, INDC(NDS)-0833, 2021). A site's number counts its element's sites in the structure's order.", "The gradients are those of the magnetic state, whose order, uneven filling of the orbitals or slight distortion can give a site a gradient or an asymmetry that the structure's symmetry forbids. Where it makes a site's atoms differ, the largest is given. An NQR line leaves out the hyperfine field of that order, which would split it.", "Our tests had no ²H. Where water or a CH₃, NH₃ or NH₄ group turns, a measured coupling is an average, and can be far smaller.", "The remaining notes are on the crystal's structure and ground state.", "In our tests on oxides, the gap in r²SCAN with a U missed measured ones by 0.5 eV on average, and was about as often too wide as too narrow.", "r²SCAN+U can choose the wrong magnetic order, or give one to a crystal that really has none."], "caution": "The crystal's structure or ground state is in some doubt; see the notes after the results.", "structure": {"cell": {"a": 5.143, "b": 14.312, "c": 9.655, "beta": 118.98}, "sites": [["Fe", "2a", 0, 0, 0], ["Fe", "4e", 0.2787, 0.154, 0.5265], ["H", "4e", 0.1144, 0.6722, 0.4364], ["H", "4e", 0.36, 0.6059, 0.4389], ["S", "4e", 0.0154, 0.6708, 0.7309], ["S", "4e", 0.4017, 0.5674, 0.1789], ["O", "4e", 0.0151, 0.0707, 0.7992], ["O", "4e", 0.0931, 0.1987, 0.6574], ["O", "4e", 0.1083, 0.6041, 0.1432], ["O", "4e", 0.1585, 0.2211, 0.9208], ["O", "4e", 0.2244, 0.6151, 0.4818], ["O", "4e", 0.3299, 0.7025, 0.8023], ["O", "4e", 0.3736, 0.0263, 0.6107], ["O", "4e", 0.4182, 0.0637, 0.1475], ["O", "4e", 0.4596, 0.131, 0.3864]], "relaxed_in": "r²SCAN+U (U = 2.5 eV on Fe)", "starting_structure": "a measured one from the Crystallography Open Database"}, "values": {"sites": {"Fe1": {"Vzz_1e21_V_per_m2": 16.7, "asymmetry": 0.24}, "Fe2": {"Vzz_1e21_V_per_m2": -1.63, "asymmetry": 0.75}, "H1": {"Vzz_1e21_V_per_m2": 3.97, "asymmetry": 0.12, "isotope": "2H", "quadrupole_coupling_size_MHz": 0.275, "highest_NQR_line_MHz": 0.214}, "H2": {"Vzz_1e21_V_per_m2": 3.56, "asymmetry": 0.14, "isotope": "2H", "quadrupole_coupling_size_MHz": 0.246, "highest_NQR_line_MHz": 0.193}, "S1": {"Vzz_1e21_V_per_m2": -1.9, "asymmetry": 0.48, "isotope": "33S", "quadrupole_coupling_size_MHz": 3.18, "highest_NQR_line_MHz": 1.65}, "S2": {"Vzz_1e21_V_per_m2": -1.55, "asymmetry": 0.54, "isotope": "33S", "quadrupole_coupling_size_MHz": 2.6, "highest_NQR_line_MHz": 1.36}, "O1": {"Vzz_1e21_V_per_m2": 13.3, "asymmetry": 0.16, "Vzz_axis": "towards a neighbouring S", "isotope": "17O", "quadrupole_coupling_size_MHz": 8.26, "highest_NQR_line_MHz": 2.47}, "O2": {"Vzz_1e21_V_per_m2": 14.5, "asymmetry": 0.21, "Vzz_axis": "towards a neighbouring S", "isotope": "17O", "quadrupole_coupling_size_MHz": 8.98, "highest_NQR_line_MHz": 2.67}, "O3": {"Vzz_1e21_V_per_m2": 14.6, "asymmetry": 0.16, "Vzz_axis": "towards a neighbouring S", "isotope": "17O", "quadrupole_coupling_size_MHz": 9.02, "highest_NQR_line_MHz": 2.69}, "O4": {"Vzz_1e21_V_per_m2": 14.7, "asymmetry": 0.09, "Vzz_axis": "towards a neighbouring S", "isotope": "17O", "quadrupole_coupling_size_MHz": 9.11, "highest_NQR_line_MHz": 2.73}, "O5": {"Vzz_1e21_V_per_m2": -14.9, "asymmetry": 0.68, "Vzz_axis": "at 85° to the line to its nearest atom, an H", "isotope": "17O", "quadrupole_coupling_size_MHz": 9.19, "highest_NQR_line_MHz": 2.57}, "O6": {"Vzz_1e21_V_per_m2": 14.3, "asymmetry": 0.21, "Vzz_axis": "towards a neighbouring S", "isotope": "17O", "quadrupole_coupling_size_MHz": 8.88, "highest_NQR_line_MHz": 2.64}, "O7": {"Vzz_1e21_V_per_m2": 15.1, "asymmetry": 0.03, "Vzz_axis": "towards a neighbouring S", "isotope": "17O", "quadrupole_coupling_size_MHz": 9.33, "highest_NQR_line_MHz": 2.8}, "O8": {"Vzz_1e21_V_per_m2": 13.8, "asymmetry": 0.23, "Vzz_axis": "towards a neighbouring S", "isotope": "17O", "quadrupole_coupling_size_MHz": 8.51, "highest_NQR_line_MHz": 2.53}, "O9": {"Vzz_1e21_V_per_m2": 14.6, "asymmetry": 0.05, "Vzz_axis": "towards a neighbouring S", "isotope": "17O", "quadrupole_coupling_size_MHz": 9.06, "highest_NQR_line_MHz": 2.72}}}, "ground_state": {"method": "r²SCAN+U", "program": "dft", "energy_above_hull_meV_per_atom": 4, "magnetic_order": "antiferromagnetic"}, "notes_on_the_results": {"notes": ["By Löwdin's projections, O4's p orbital along the axis of Vzz holds 1.47 electrons, and the two across it 1.80 each on average; O5's p orbital along the axis of Vzz holds 1.95 electrons, and the two across it 1.58 each on average; O7's p orbital along the axis of Vzz holds 1.48 electrons, and the two across it 1.81 each on average. These counts move charge from anions to cations, so they compare only between sites with like neighbours, and to about 0.03 electron. In our tests such counts followed large changes of a gradient, but not always those of about 10%.", "The remaining notes are on the crystal's structure and ground state.", "The electrons with a U may settle in several states, and this is the lowest that a search found in this cell."]}, "run_times": {"this_property": ["r²SCAN+U single point with electric field gradients (116 atoms, 40 k-points, spin-polarised): 11 min on 16 vCPUs (AMD EPYC).", "r²SCAN+U single point (116 atoms, 40 k-points, spin-polarised): 12 min on 16 vCPUs (AMD EPYC).", "Together these used 6.0 vCPU-hours."]}}